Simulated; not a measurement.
{"formula": "Ti2IrTe6", "space_group": "C2/m", "property": "plasma frequency and Fermi velocity", "method": {"name": "r²SCAN+rVV10", "program": "The DFT code and BoltzTraP2 26.3.1", "known_error": "In our tests on 28 metals, its plasma frequencies missed the measured ones by 13% in the median and were mostly too high, most of all in the magnets Fe and FeSn, at 1.7 and 2.6 times the measured."}, "notes": ["BoltzTraP2 interpolated the bands from 1796 irreducible k-points. The sums over the Fermi surface are at 300 K, without spin–orbit coupling. The plasma frequency is Drude's, unscreened. All electrons are taken to have one mean free path λ, which isn't calculated. Correlations that make electrons heavier are left out."], "caution": "Some of these results are doubtful; see the notes after them.", "structure": {"cell": {"a": 17.195, "b": 3.797, "c": 8.069, "beta": 112.13}, "sites": [["Ti", "4i", 0.3446, 0, 0.6905], ["Ir", "2a", 0, 0, 0], ["Te", "4i", 0.1685, 0, 0.0784], ["Te", "4i", 0.1652, 0, 0.5678], ["Te", "4i", 0.4913, 0, 0.229]], "relaxed_in": "r²SCAN+rVV10", "starting_structure": "a calculated one from the Alexandria database"}, "values": {"plasma_frequency_eV": 2.12, "rms_fermi_velocity_1e5_m_per_s": 4.47, "resistivity_times_mean_free_path_1e-16_ohm_m2": 55.4, "lowest_plasma_frequency_eV": 0.56, "highest_plasma_frequency_eV": 3.48, "resistivity_times_mean_free_path_along_best_axis_1e-16_ohm_m2": 21.5, "resistivity_times_mean_free_path_along_worst_axis_1e-16_ohm_m2": 452}, "ground_state": {"method": "r²SCAN+rVV10", "program": "dft", "energy_above_hull_meV_per_atom": 45, "magnetic_order": "none"}, "notes_on_the_results": {"notes": ["The plasma frequency is 3.48 eV along b, 1.01 at 29° from [101] and 0.56 at 13° from [10−1], with a root mean square of 2.12. On their own k-mesh, these sums have 0.23 states per eV and atom at the Fermi level.", "The resistivity times λ is 21.5 × 10⁻¹⁶ Ω m² along b, 183 at 28° from [101] and 452 at 14° from [10−1], with a harmonic mean of 55.4.", "Its free electrons move almost only along one direction. Such a metal often opens a gap by a Peierls distortion, which needs a larger cell or less symmetry than the relaxation allows."]}, "run_times": {"this_property": ["r²SCAN+rVV10 single point with band energies, 8 runs (9 atoms, 192 k-points): from 12 s (bands at 112 k-points) to 32 s (bands at 898 k-points) on 16 vCPUs (AMD EPYC), summing to 2.6 min.", "BoltzTraP2, band interpolation and Boltzmann transport, 4 runs (9 atoms, 5 bands): from 2 s (112 irreducible k-points) to 15 s (1,796 irreducible k-points) on 4 vCPUs (AMD EPYC), summing to 24 s.", "Together these used 43 vCPU-minutes."]}}